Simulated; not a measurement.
{"material": "amorphous La₅₈Ba₄₂ oxide", "nominal_atomic_percent": {"Ba": 18.34, "La": 25.33, "O": 56.33}, "how_its_cells_were_made": "The learned potential PET-MAD-S 1.6 cooled 6 melts of about 103 atoms (starting temperature 3900 to 4500 K) at 86 to 270 K/ps, with its pressure corrected to DFT's, to 45% of their starting temperature, and then to 300 K in a few ps. VASP, in r²SCAN+rVV10 without spin, then relaxed each glass's atoms and volume at 0 K. Springs kept the hot anions from pairing. So fast a quench leaves more disorder than a real glass has, and the composition may really crystallise or unmix.", "cell": "Number 2 of 6. One cell's values scatter about the glass's.", "atoms_in_the_cell": {"Ba": 19, "La": 26, "O": 58}, "structure": {"method": "A learned potential's quench, last relaxed in r²SCAN+rVV10 by our DFT code.", "cubic_cell_side_angstrom": 12.77, "positions_angstrom": {"Ba": [[6.79, 2.23, 7.06], [6.44, 8.83, 10.96], [3.15, 2.55, 0.38], [8.72, 5.67, 4.66], [0.19, 10.37, 6.99], [10.13, 4.84, 0.9], [9.91, 12.17, 0.57], [12.38, 9.07, 0.38], [7.39, 12.45, 10.28], [0.26, 12.39, 10.15], [2.81, 9.47, 3.94], [3.77, 12.27, 6.68], [9.89, 10.95, 4.24], [11.93, 7.75, 3.61], [3.37, 8.69, 8.22], [7.02, 5.77, 8.05], [5.27, 11.64, 0.79], [3.04, 3.5, 5.75], [9.09, 6.51, 10.76]], "La": [[3.83, 11.74, 10.2], [6.88, 9.65, 7.31], [0.39, 3.97, 3.48], [9.16, 3.0, 10.34], [12.47, 6.41, 10.08], [3.07, 8.16, 12.25], [10.23, 9.99, 10.23], [6.85, 12.58, 3.69], [2.88, 6.11, 2.29], [1.23, 2.45, 8.67], [0.92, 6.56, 6.45], [5.85, 3.22, 3.66], [6.49, 9.25, 3.99], [6.36, 6.18, 1.85], [5.89, 5.08, 11.64], [11.2, 4.22, 7.24], [4.98, 6.57, 5.44], [0.43, 0.87, 5.27], [9.56, 2.2, 3.99], [3.3, 0.34, 3.22], [7.21, 2.18, 0.62], [8.94, 8.74, 1.24], [10.31, 0.72, 7.5], [3.19, 5.43, 9.29], [10.12, 7.79, 7.13], [4.76, 2.22, 9.91]], "O": [[8.51, 1.22, 8.73], [8.58, 0.87, 2.26], [7.48, 7.1, 0.02], [8.07, 4.09, 12.15], [5.73, 0.92, 11.81], [10.87, 4.8, 10.98], [11.08, 11.52, 8.59], [6.76, 3.73, 9.63], [4.5, 6.7, 0.34], [5.55, 1.22, 2.31], [4.85, 11.14, 3.48], [11.05, 8.03, 11.12], [11.25, 6.14, 5.7], [1.64, 4.37, 1.59], [4.87, 7.63, 3.29], [5.5, 3.93, 0.98], [2.52, 1.18, 10.31], [8.54, 10.35, 11.84], [1.72, 8.62, 6.09], [7.86, 7.55, 2.99], [4.95, 8.98, 6.1], [9.65, 2.91, 6.31], [10.79, 10.05, 2.04], [7.82, 4.19, 2.79], [4.23, 4.93, 3.85], [7.7, 10.53, 2.43], [3.88, 4.09, 11.07], [10.87, 0.4, 5.09], [3.08, 12.75, 1.04], [12.23, 7.75, 8.13], [11.05, 9.23, 5.56], [0.8, 4.95, 8.54], [1.65, 1.98, 3.66], [1.86, 11.83, 4.76], [7.53, 7.65, 6.11], [5.36, 10.23, 9.0], [5.23, 0.35, 8.66], [1.91, 7.11, 10.51], [11.53, 2.21, 8.74], [0.36, 3.26, 5.98], [6.39, 4.67, 5.77], [11.67, 11.06, 11.7], [1.27, 6.11, 4.11], [9.57, 5.69, 8.23], [8.84, 1.28, 11.79], [7.43, 1.75, 4.75], [1.92, 8.23, 1.49], [4.5, 1.46, 5.16], [7.47, 10.99, 5.51], [3.32, 6.12, 6.99], [8.51, 8.74, 8.92], [1.27, 0.59, 7.36], [4.31, 10.04, 11.79], [2.15, 10.83, 9.08], [10.68, 7.18, 1.51], [5.25, 6.68, 9.84], [3.42, 3.26, 8.25], [10.99, 3.71, 2.98]]}}, "density": {"method": "The volume that VASP's r²SCAN+rVV10 gave after the learned potential's quench.", "known_error": "It was 4% from the measured density (root mean square) in 45 oxide glasses and dense films.", "g_per_cm3": 5.7}, "thermal_conductivity": {"method": "Calculated by the harmonic theory of Allen and Feldman, in r²SCAN+rVV10 without spin, by our plane-wave PAW DFT code. That relaxed the cell's atoms again at its volume, to 0.003 eV/Å, and found its force constants by perturbation theory, at 500 eV and Γ. They were interpolated to 4×4×4 wavevectors, with the long-ranged forces of the Born charges. A mode's diffusivity sums its couplings to the others by the heat flux, and we gave that sum's delta function a Gaussian's standard deviation of 0.65 meV, which is four spacings of the lower half of the modes. The modes have Bose–Einstein statistics, and the structure is frozen at every temperature. Anharmonicity, the long free paths of sound waves, any electrons' heat and a film's interfaces are left out.", "known_error": "It usually reads low, and it failed its check on films. For about 55 bulk oxide glasses at room temperature, it gave a median 0.8 of the measured value, and 0.65 to 1.1 for eight in ten. About a quarter of those were measured as diffusivities, which we multiplied by our own heat capacities. For 19 oxide and nitride films the median was 0.8 too, but that range was 0.5 to 1.6, and it predicted the changes between one laboratory's films no better than assuming none. In–Zn and In–Ga–Zn oxides read 0.45 to 0.75, and no oxide of Hf or Zr could be checked. Other temperatures are nearly unchecked, and the cold values can be much lower still, as Si₃N₄'s was at 100 K.", "at_300_k_w_per_m_k": 0.6, "along_x_y_and_z_at_300_k_w_per_m_k": [0.574, 0.625, 0.6], "by_temperature_w_per_m_k": {"100 K": 0.4, "150 K": 0.493, "200 K": 0.547, "250 K": 0.579, "300 K": 0.6, "400 K": 0.622, "500 K": 0.634, "600 K": 0.64}}, "dielectric_response": {"method": "Perturbation theory in r²SCAN+rVV10 by our DFT code, on a shifted 2×2×2 mesh, with the ions' part from the harmonic modes at Γ. One soft mode can dominate that part in a cell.", "known_error": "These weren't themselves checked against measurements. In 356 oxide cells both constants were a median 2% above those of a method in VASP, whose static constant erred by about 25% against measured oxides. That one was 1.6 to 1.8 times too high for five of nine films with much La or Zr, and only 0.4 to 0.6 of the four highest measured constants, those of Nb₂O₅, SrTa₂O₆, LaLuO₃ and a bismuth borate.", "electronic_dielectric_constant": 3.94, "static_dielectric_constant": 24.4, "mean_born_charges_e": {"Ba": 2.64, "La": 3.87, "O": -2.6}}, "notes_on_the_results": {"remarks": ["1 of the 6 melts showed Bragg peaks at first, and ended amorphous only when cooled again, faster."]}, "run_times": ["r²SCAN+rVV10 relaxation, perturbation theory with a field and Allen–Feldman sums in our DFT code (103 atoms): 1,827 s on 16 vCPUs (AMD EPYC)."]}